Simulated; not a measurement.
{"step": "N2H4* → NH2NH* + H*", "covered_by": "PhEt*, 2 in the cell, or 1.2 a nm²", "abbreviations": {"PhEt": "ethylbenzene, C8H10"}, "face": "Mo(321)", "about": "Part of a network of reactions for the thermal atomic layer deposition of Mo on itself. The slab was cut from the crystal at rev-vdW-DF2's lattice (a = 3.149 Å), and is 8.2 Å thick, with its lowest 45% of atoms held. It has narrow (110) terraces, between close-packed steps. In rev-vdW-DF2's tests of this slab with Cl, CO and an adatom, a finer k-mesh than the energies' moved an energy of adsorption by up to 0.02 eV (0.9%), a wider cell (where the site was the same) by 0.010 eV (0.5%), and more held layers by 0.007 eV (0.4%), where the percentages are of those energies' mean size.", "method": "Plane-wave PAW DFT in our DFT code. rev-vdW-DF2 made the structures and vibrations, from starts that learned potentials proposed, and r²SCAN+rVV10, optB88-vdW and RPBE are single points on those structures. optB88-vdW is close kin to rev-vdW-DF2, so their agreement shows little. RPBE has no dispersion, so it binds large fragments too weakly, to the slab and to each other. A star marks what is adsorbed. Energies are electronic, with no zero-point energy unless they say so. PET-MAD ran with D3 dispersion. The slab is Mo99, with its lowest 45 atoms held, in a cell of 1.67 nm² by 27.5 Å, with a dipole correction. Its k-mesh is 2×2 shifted for structures and 2×2 shifted for energies, which are extrapolated from a Gaussian smearing of 0.2 eV. Each energy had a search for lower electronic states. rev-vdW-DF2's also tested for a magnet, and the other methods have spin only where it found one. In a bond or a structure the slab's atoms are marked (s) and the layer's (l), and z is from the slab's highest atom under the layer alone. Atoms count as bonded within 1.22 times the sum of their covalent radii plus 0.1 Å, and hollows of different stacking aren't told apart. Wavenumbers are with the slab held still, so by the reduced mass the stretch of a bond to one of its atoms is too low, by up to about half where that atom is much the lighter. The layer is held still too, so the stretch of a heavy atom's bond to one of its light atoms can be several times too low. The layer's copies are spectators, and whatever the equation names is added to them. Every structure has that same count, which stay whole on the slab but are arranged anew, and its energy is taken against the layer alone, as its own search arranged it, which needn't be the lowest way. What is added can squeeze the spectators into the rest of a small cell, which can cost more than on a wide face at this coverage. Only a metal atom that is added, bare or in a complex, may bond to spectators, and not if one of its ligands is their like. Any other bond to one counts as another species, and so as another step. Whether such a layer would form, or last at a process's temperature, isn't tested here. Each reactant and product is at its lowest found, in a cell of its own with the whole layer.", "the_layer_alone_in_rev-vdW-DF2": {"copies_by_their_bonds": {"C to 1 Mo (×2); C to 2 Mo (×4)": 1, "C to 1 Mo (×3); C to 2 Mo (×4); H to 1 Mo": 1}}, "search": "The learned potential PET-MAD began 18 scans and 40 guesses with the bonds half made, tried tops in 112 further arrangements of the spectators, and refined the lowest. DFT tried 3 of its lowest paths, and a lower one may exist. Moves between sites, of the spectators too, are taken to be faster than the step.", "known_errors": ["Against 15 barriers of small molecules on Ru, Rh, Ir and NiAl, derived from measurements (three are those of functionals that match molecular beams, one of them RPBE), the mean absolute error was 0.41 eV (46% of the mean size) in rev-vdW-DF2, 0.50 (55%) in r²SCAN+rVV10, 0.35 (39%) in optB88-vdW and 0.16 (18%) in RPBE. On average rev-vdW-DF2 put the 7 from the gas 0.56 eV (77%) too low, the 5 splittings on the surface 0.29 eV (31%) too low and the 3 recombinations 0.28 eV (22%) too high. In rev-vdW-DF2, 29 differences between them of over 0.2 eV (0.87 on average) were 58% off, and 86% had the right sign. So rev-vdW-DF2 missed our pass mark (0.2 eV and 25%, with differences under 50% off and 85% right in sign). RPBE met it. Trends between faces are barely tested. No measured case had a halogen, a precursor or a large ligand, or was on Mo or a silicide.", "That check is of clean faces. Among spectators only two values were checked, water's binding among O on Ru and CO's barrier to burning among O on Rh (with 0.44 of a layer, against the measured 0.5), and the mean absolute error was 0.18 eV (20% of the mean size) in rev-vdW-DF2, 0.33 (37%) in r²SCAN+rVV10, 0.18 (21%) in optB88-vdW and 0.27 (30%) in RPBE. These are too few for a pass.", "A lower arrangement may exist. A fragment that is no step's reactant has seldom had such a start.", "Of 161 random states and tops on covered faces, a search twice as long from another seed found one lower by over 0.1 eV for 29 (18%), by 1.12 eV at most, and only a higher one for 25. It found one for 1 of the 2 that had none.", "In 14 random cases with no spin in the narrower cells, VASP's r²SCAN+rVV10 gave the saddles' heights over their two ends within 0.008 eV of this program's on average (1.0% of their mean size), and 0.04 eV at worst."], "outcome": "The top is a saddle that was converged on DFT's forces, with a negative curvature along its mode. DFT relaxations from its two sides gave the structures before and after it. Those could stop at 0.05 eV/Å, so either may be a shelf and no true minimum.", "top_above_the_reactants_eV": {"covered": {"rev-vdW-DF2": 0.52, "r²SCAN+rVV10": 0.53, "optB88-vdW": 0.6, "RPBE": 0.61, "range": "0.09 eV, 16% of their mean size (0.08 eV without RPBE)"}, "clean": {"rev-vdW-DF2": 0.6, "r²SCAN+rVV10": 0.65, "optB88-vdW": 0.66, "RPBE": 0.81}}, "top_above_the_free_molecule_eV": {"covered": {"rev-vdW-DF2": -1.19, "r²SCAN+rVV10": -1.3, "optB88-vdW": -1.14, "RPBE": -0.2, "range": "1.10 eV, 115% of their mean size (0.16 eV without RPBE)", "signs": "agree"}, "clean": {"rev-vdW-DF2": -1.28, "r²SCAN+rVV10": -1.41, "optB88-vdW": -1.2, "RPBE": -0.33}}, "top_above_the_products_eV": {"covered": {"rev-vdW-DF2": 1.76, "r²SCAN+rVV10": 1.92, "optB88-vdW": 1.8, "RPBE": 1.71, "range": "0.21 eV, 12% of their mean size (0.16 eV without RPBE)"}, "clean": {"rev-vdW-DF2": 1.73, "r²SCAN+rVV10": 1.89, "optB88-vdW": 1.8, "RPBE": 1.84}}, "reaction_energy_eV": {"covered": {"rev-vdW-DF2": -1.23, "r²SCAN+rVV10": -1.38, "optB88-vdW": -1.2, "RPBE": -1.1, "range": "0.28 eV, 23% of their mean size (0.18 eV without RPBE)", "signs": "agree"}, "clean": {"rev-vdW-DF2": -1.14, "r²SCAN+rVV10": -1.24, "optB88-vdW": -1.15, "RPBE": -1.03}}, "rise_of_the_top_from_the_clean_face_eV": {"rev-vdW-DF2": 0.09, "r²SCAN+rVV10": 0.11, "optB88-vdW": 0.06, "RPBE": 0.13, "range": "0.07 eV, of values near zero (0.05 eV without RPBE)", "signs": "agree"}, "rates": {"about": "By transition-state theory, at kT/h over the highest in free energy of the top and the two sides, with no tunnelling, diffusion or count of equivalent paths. Where two fragments meet, a constant is per site, and is to be multiplied by both coverages. The adsorbate's atoms vibrate harmonically on a rigid slab, with imaginary modes and those under 50 cm⁻¹ raised to that, which understates the entropy of what is loosely bound. They leave out the layer's own vibrations and the entropy of its arrangements.", "°C": [200, 300, 400], "forward": {"rev-vdW-DF2_zero_point_change_to_the_top_eV": -0.21, "rev-vdW-DF2_prefactor_over_the_top_at_300_°C_per_s": "5.2e+12", "log10_rate_constant_per_s": {"rev-vdW-DF2": [9.3, 10.0, 10.4], "r²SCAN+rVV10": [9.2, 9.9, 10.4], "optB88-vdW": [8.5, 9.3, 9.9], "RPBE": [8.4, 9.2, 9.8], "range": [0.9, 0.8, 0.6], "range_without_RPBE": [0.8, 0.7, 0.5]}}, "backward": {"rev-vdW-DF2_zero_point_change_to_the_top_eV": -0.07, "rev-vdW-DF2_prefactor_over_the_top_at_300_°C_per_s": "2.0e+13", "log10_rate_constant_per_s": {"rev-vdW-DF2": [-4.8, -1.6, 0.7], "r²SCAN+rVV10": [-6.5, -3.0, -0.5], "optB88-vdW": [-5.2, -1.9, 0.4], "RPBE": [-4.3, -1.1, 1.1], "range": [2.2, 1.9, 1.6], "range_without_RPBE": [1.7, 1.4, 1.2]}}, "from_the_gas": {"about": "Of an ideal gas that is trapped at every collision, and then either leaves or takes this step, on 15 sites a nm². It assumes a free way to where the path begins, which may be a ready hole in the layer, so the real chance may be orders of magnitude lower.", "collisions_per_site_and_s_at_10_Pa": [14000.0, 13000.0, 12000.0], "log10_chance_per_collision_if_the_way_in_is_free": {"rev-vdW-DF2": [0.0, 0.0, 0.0], "r²SCAN+rVV10": [0.0, 0.0, 0.0], "optB88-vdW": [0.0, 0.0, 0.0], "RPBE": [-0.7, -1.1, -1.4], "range": [0.7, 1.1, 1.4], "range_without_RPBE": [0.0, 0.0, 0.0]}}}, "in_rev-vdW-DF2": {"apart": {"N2H4*": "N to 1 Mo (×2)", "H*": "H to 2 Mo", "NH2NH*": "N to 2 Mo; N to 1 Mo"}, "along_the_path": {"before": {"eV_against_the_top_on_the_structures_mesh": -0.51, "parting_N1–H3_Å": 1.04, "bonded": "N to 1 Mo (×2)"}, "top": {"eV_against_the_top_on_the_structures_mesh": 0.0, "parting_N1–H3_Å": 1.41, "bonded": "N to 1 Mo (×2); H to 1 Mo"}, "after": {"eV_against_the_top_on_the_structures_mesh": -1.22, "parting_N1–H3_Å": 3.12, "bonded": "N to 1 Mo (×2); H to 3 Mo"}}, "at_the_top": {"bonds_to_the_slab_Å": {"N1–Mo(s)": [2.13], "H3–Mo(s)": [2.04], "N4–Mo(s)": [2.29]}, "own_bonds_Å": {"N1–H2": 1.02, "N1–N4": 1.44, "N4–H5": 1.03, "N4–H6": 1.04}, "bader_charge_e": -0.35, "bader_charges_e": {"N1": -0.75, "H2": 0.36, "H3": 0.04, "N4": -0.75, "H5": 0.37, "H6": 0.36}, "work_function_eV": {"the_layer_alone": 3.6, "with_it": 3.29}, "wavenumbers_cm-1": "1256i 95 173 235 335 400 487 561 874 932 1040 1046 1207 1292 1534 3188 3353 3369", "to_the_nearest_spectators_Å": ["H2–H(l) 2.24", "H6–H(l) 3.47"], "structure_Å": "N1 0.00 0.00 1.72; H2 -0.67 0.29 2.44; H3 -0.49 0.63 0.56; N4 1.27 0.66 1.85; H5 1.72 0.39 2.73; H6 1.16 1.69 1.81; Mo(s) -0.01 -1.28 0.02; Mo(s) 2.48 0.18 -0.03; H(l) -2.61 1.39 2.22; H(l) 1.80 5.10 2.04"}}, "notes": ["Some of the clean face's values are from a cell of another width."], "doubts": ["The barrier to getting through the layer from the gas has no estimate here, and may be what limits this step."], "run_times": ["a search for a fragment's layers with the learned potential PET-MAD (225 atoms): 5,498 s on 16 vCPUs (AMD EPYC).", "anneals by molecular dynamics, and relaxations with a learned potential, and not DFT (135 atoms): 91 s on one shared H100.", "relaxations with a learned potential, and not DFT (135 atoms): 1 s on one shared H100.", "rev-vdW-DF2 relaxation of a slab in our DFT code, 4 runs (135 atoms): 321 to 758 s each on 16 vCPUs (AMD EPYC, Intel Xeon).", "rev-vdW-DF2 single point on a slab in our DFT code, with a search for lower electronic states, 3 runs (135 to 141 atoms): 79 to 937 s each on 16 vCPUs (AMD EPYC, Intel Xeon).", "a search for a fragment's poses with the learned potential PET-MAD (105 atoms): 317 s on 16 vCPUs (Intel Xeon).", "a search for a step's saddles with the learned potential PET-MAD, 2 runs (105 to 141 atoms): 1,110 to 1,215 s each on 16 vCPUs (AMD EPYC, Intel Xeon).", "a search for a fragment's poses among spectators with the learned potential PET-MAD (141 atoms): 385 s on 16 vCPUs (AMD EPYC).", "rev-vdW-DF2 search for a saddle and its ends in our DFT code, with the learned potential PET-MAD choosing the steps (141 atoms): 6,099 s on 16 vCPUs (Intel Xeon).", "r²SCAN+rVV10 single point on a slab in our DFT code, with a search for lower electronic states, 2 runs (135 to 141 atoms): 474 to 502 s each on 16 vCPUs (AMD EPYC, Intel Xeon).", "optB88-vdW single point on a slab in our DFT code, with a search for lower electronic states, 2 runs (135 to 141 atoms): 86 to 150 s each on 16 vCPUs (AMD EPYC, Intel Xeon).", "RPBE single point on a slab in our DFT code, with a search for lower electronic states, 2 runs (135 to 141 atoms): 60 to 76 s each on 16 vCPUs (AMD EPYC).", "rev-vdW-DF2 force constants of an adsorbate by finite differences in our DFT code (141 atoms): 1,334 s on 16 vCPUs (AMD EPYC)."]}